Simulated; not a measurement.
{"formula": "HfZrO4", "space_group": "P-1", "property": "a dopant's or impurity's charge states, levels and formation energy", "of": {"defect": "Ta on Hf's site"}, "series": ["Guests on Hf's site in HfZrO4 (P-1)", "Ta on Hf's site in different crystals"], "results": {"r²SCAN": {"method": {"name": "r²SCAN supercell at one k-point, searched from several starting structures in PBEsol, corrected for its size, and set against HSE06's band edges, with the energies of the states that are stable or nearly so from a larger supercell of 144 atoms", "program": "VASP 6.6.1 for the supercells and the alignment of the band edges, and our DFT code for the host's permittivities, gap in HSE06 and competing phases, with our own scripts for the search, the relaxations and the size correction", "known_error": "As it's run here, against 33 measured levels of 4d and 5d metals on a site (21 in Si or Ge), this method was 0.18 eV off on average, or 14% of the gap (35% at worst), and mostly too high, where guessing mid-gap is 26% off. Any that it didn't find in the gap (5) count as at its edge. That passed our mark. As it's run here, 16 levels of single donors were 0.12 eV from measured ones on average, or 39% of their mean depth. It gave no value for 4 more, which may be the harder ones. The tests of the method as it's run here weren't blind: the calculation, and our rules for which values count, were refined after results on those cases had been seen, though nothing was fitted to them. With earlier builds and no larger supercell, a blind test missed our pass mark on 20 donors, whose depths were 0.15 eV from measured ones on average (75% of the mean depth). Formation energies were checked only for 8 interstitial 3d metals in Si, and were 0.43 eV (16%) from measured ones on average, and mostly too low.", "formation_energies": "They are VASP's, all lowered by 0.36 eV, which is our DFT code's difference from it on single points at a charge of +1, each with its own elements. That is because VASP's PAW files here are lighter. The codes' difference can change with the guest's valence and bonds, so at another charge most of that shift may not apply."}, "values": {"host_band_gap_in_HSE06_eV": 5.38, "stable_charges": [1, 0, -1], "transition_levels": [{"charges": "+1/0", "above_valence_band_eV": 4.5, "below_conduction_band_eV": 0.88}, {"charges": "0/-1", "above_valence_band_eV": 4.88, "below_conduction_band_eV": 0.5}], "formation_energy_with_fermi_level_at_valence_band_top_eV": {"+1": -3.89, "0": 0.61, "-1": 5.49}, "formation_energy_with_fermi_level_in_mid_gap_eV": -1.2, "growth_for_these_energies": {"favours_the_defect": "most", "chemical_potentials_from_elements_at_0_K_eV": {"Ta": -0.09, "Hf": -2.83}, "in_equilibrium_with": ["solid Ta₄O₅ (structure by analogy)", "solid Ta₂O₅ (structure by analogy)", "solid HfO₂ from the Materials Project"]}, "unpaired_electrons": {"+1": 0, "0": 1, "-1": 2}, "capture_of_a_carrier": {"charge_before": 0, "captures": "hole", "zero_phonon_line_eV": 4.5, "relaxation_energy_eV": 0.74, "mean_phonon_energy_meV": 79, "huang_rhys_factor": 9.3, "classical_barrier_to_nonradiative_capture_eV": 4.78, "emission_peak_if_radiative_eV": 3.76, "emission_width_at_300_K_eV": 0.6}}, "bader_charges": {"method": "Bader's partition of r²SCAN's density in our DFT code, on VASP's structures and spins, in units of e. They are usually much smaller than formal charges.", "by_the_cell's_charge": {"+1": {"guest": 3.04, "atom_that_it_replaces": 2.73, "nearest_neighbours": [{"element": "O", "count": 7, "mean_charge": -1.32, "in_the_perfect_crystal": -1.36}]}, "0": {"guest": 2.69, "atom_that_it_replaces": 2.73, "nearest_neighbours": [{"element": "O", "count": 7, "mean_charge": -1.34, "in_the_perfect_crystal": -1.36}]}, "−1": {"guest": 2.38, "atom_that_it_replaces": 2.73, "nearest_neighbours": [{"element": "O", "count": 7, "mean_charge": -1.35, "in_the_perfect_crystal": -1.36}]}}}, "second_code": {"method": "Our DFT code repeated the stable states in r²SCAN as single points on VASP's structures and spins, with its own PAW files and its own energies of the elements. It then searched each for a lower electronic state, with the spin free and the atoms held. The structures, the band edges, any change in a larger supercell and any hydrogen-like estimate are taken from the first calculation, so those aren't checked.", "levels_above_valence_band": {"(+1/0)": {"VASP_eV": 4.5, "dft_eV": 4.55, "difference_as_percent_of_the_gap": 0.9}, "(0/−1)": {"VASP_eV": 4.88, "dft_eV": 4.92, "difference_as_percent_of_the_gap": 0.9}}, "formation_energy_from_the_elements_in_mid_gap": {"dft_eV": 1.54, "difference_as_percent": -18.7}, "search_by_charge": {"+1": "It found no state more than 0.05 eV lower.", "0": "It found no state more than 0.05 eV lower.", "−1": "It found no state more than 0.05 eV lower."}}, "g0w0": {"method": "Our DFT code ran G₀W₀ from r²SCAN, without spin–orbit coupling, on the host's own cell, with a k-mesh of 3×3×3, and on the defect's closed shells, with the supercell's 72 sites and one k-point. A closed shell's quasiparticle gives the level with the atoms held, and our own code corrects that for the cell's size, taking its charge as a point. VASP's energy of the relaxation that follows is added where an electron leaves, and subtracted where one arrives. A level that takes several electrons at once is the mean of its steps. These levels weren't converged in the cell's size or checked against measurements, and a d or f level can depend strongly on the functional from which G₀W₀ starts.", "host's_gap_eV": 5.74, "levels": {"(+1/0)": {"r²SCAN's_level_as_percent_of_HSE06's_gap": 84, "G₀W₀'s_level_above_its_valence_band_eV": 4.71, "as_percent_of_its_gap": 82, "steps": [{"from_charge": 1, "to_charge": 0, "G₀W₀'s_level_with_the_atoms_held_eV": 5.3, "r²SCAN's_relaxation_energy_eV": 0.58, "change_in_a_larger_supercell_eV": -0.01}]}}}}, "HSE06": {"method": {"name": "HSE06 supercell at one k-point, with the atoms relaxed from where r²SCAN left them after a search in PBEsol, and also from where the other hybrid did, and corrected for its size, with r²SCAN's changes of energy in a larger supercell of 144 atoms", "program": "Our DFT code, after the semilocal runs in VASP 6.6.1, with our own scripts for the search, the relaxations and the size correction", "known_error": "As it's run here, against 33 measured levels of 4d and 5d metals on a site (21 in Si or Ge), this method was 0.12 eV off on average, or 10% of the gap (32% at worst), and mostly too high, where guessing mid-gap is 26% off. Any that it didn't find in the gap (6) count as at its edge. That passed our mark. As it's run here, 19 levels of single donors were 0.10 eV from measured ones on average, or 32% of their mean depth. It gave no value for 1 more, which may be the harder ones. The tests of the method as it's run here weren't blind: the calculation, and our rules for which values count, were refined after results on those cases had been seen, though nothing was fitted to them. With an earlier build of VASP, no larger supercell and the atoms held, a blind test missed our pass mark on 20 donors, whose depths were 0.13 eV from measured ones on average (59% of the mean depth)."}, "values": {"host_band_gap_eV": 5.45, "stable_charges": [1, 0, -1], "transition_levels": [{"charges": "+1/0", "above_valence_band_eV": 4.59, "below_conduction_band_eV": 0.86}, {"charges": "0/-1", "above_valence_band_eV": 5.08, "below_conduction_band_eV": 0.37}], "capture_of_a_carrier": {"charge_before": 0, "captures": "hole", "zero_phonon_line_eV": 4.59, "relaxation_energy_eV": 0.86, "mean_phonon_energy_meV": 81, "huang_rhys_factor": 10.7, "classical_barrier_to_nonradiative_capture_eV": 4.03, "emission_peak_if_radiative_eV": 3.73, "emission_width_at_300_K_eV": 0.65}}}, "DD-RSH-CAM": {"method": {"name": "DD-RSH-CAM supercell at one k-point, with the atoms relaxed from where r²SCAN left them after a search in PBEsol, and also from where the other hybrid did, and corrected for its size, with r²SCAN's changes of energy in a larger supercell of 144 atoms", "program": "Our DFT code, after the semilocal runs in VASP 6.6.1, with our own scripts for the search, the relaxations and the size correction", "known_error": "As it's run here, against 31 measured levels of 4d and 5d metals on a site (21 in Si or Ge), this method was 0.17 eV off on average, or 13% of the gap (32% at worst), and mostly too high, where guessing mid-gap is 25% off. Any that it didn't find in the gap (6) count as at its edge. That passed our mark. It gave no value for 2 more. As it's run here, 20 levels of single donors were 0.15 eV from measured ones on average, or 50% of their mean depth, and mostly too deep. The tests of the method as it's run here weren't blind: the calculation, and our rules for which values count, were refined after results on those cases had been seen, though nothing was fitted to them. With an earlier build of VASP, no larger supercell and the atoms held, a blind test missed our pass mark on 17 donors, whose depths were 0.19 eV from measured ones on average (79% of the mean depth)."}, "values": {"host_band_gap_eV": 6.53, "stable_charges": [1, 0, -1, -2], "transition_levels": [{"charges": "+1/0", "above_valence_band_eV": 5.21, "below_conduction_band_eV": 1.32}, {"charges": "0/-1", "above_valence_band_eV": 5.76, "below_conduction_band_eV": 0.77}, {"charges": "-1/-2", "above_valence_band_eV": 6.36, "below_conduction_band_eV": 0.17}], "capture_of_a_carrier": {"charge_before": 0, "captures": "hole", "zero_phonon_line_eV": 5.21, "relaxation_energy_eV": 0.94, "mean_phonon_energy_meV": 82, "huang_rhys_factor": 11.5, "classical_barrier_to_nonradiative_capture_eV": 4.81, "emission_peak_if_radiative_eV": 4.26, "emission_width_at_300_K_eV": 0.68}}}}, "formation_energy_from_the_elements_in_mid_gap": {"about": "The guest comes from its element at 0 K, and any atom that it replaces returns to its own, so no compound limits their chemical potentials. The Fermi level is in the middle of HSE06's gap, and each method has its own lowest charge there. The elements have r²SCAN's structures and magnetic orders in each method, but for weak moments and moves worth under 0.05 eV, and any change that r²SCAN found in a larger supercell is added in each. Unless it's noted otherwise, the r²SCAN and rev-vdW-DF2 values are VASP's, shifted by our DFT code's difference from it on single points in r²SCAN. The HSE06 value comes from the same code and supercells as its levels, with no dispersion forces. The rev-vdW-DF2 value comes from single points in VASP on r²SCAN's structures and spins, at each charge within 0.5 eV of the lowest in r²SCAN. HSE06's and rev-vdW-DF2's formation energies haven't been checked against measurements. HSE06's value rests on elemental Hf and Ta, and a hybrid is poorly suited to a metal with partly filled d bands. The shift of VASP's values is 0.36 eV downwards.", "r²SCAN": {"program": "VASP, shifted towards our DFT code", "charge": 1, "energy_eV": 1.54}, "HSE06": {"program": "our DFT code", "charge": 1, "energy_eV": 1.49, "by_charge_with_fermi_level_at_valence_band_top_eV": {"+1": -1.24, "0": 3.35, "−1": 8.43}}, "rev-vdW-DF2": {"program": "VASP, shifted towards our DFT code", "charge": 1, "energy_eV": 1.49}, "agreement": {"on_the_sign": "they agree", "spread_eV": 0.05, "spread_as_percent_of_the_mean_size": 3}}, "explaining_quantities": {"about": "These are for the first supercell, and the charges that came out stable, except those whose energy is only an estimate. Each functional relaxes from the last one's structure, and stops once it's predicted to gain under 8 meV more (16 in r²SCAN, after its first step), so distances may be a few hundredths of an Å off its own minimum, or still the last one's. One k-point can split bonds that should be equal, by as much as 6% for a soft centre in a narrow gap, and so a splitting of that size doesn't show a real distortion. A guest's move off its site may be false too. Orbitals are Kohn–Sham ones at the supercell's one k-point, which misses the band edges, and count from that functional's own valence-band top with no correction for the cell's charge, so they aren't transition levels. The nearest atoms needn't all be bonded.", "host_band_edges_on_r²SCAN's_structure_with_the_mean_potentials_aligned": {"r²SCAN": {"valence_band_top_eV": 0.0, "conduction_band_bottom_eV": 4.29}, "HSE06": {"valence_band_top_eV": -0.7, "conduction_band_bottom_eV": 4.68}}, "host_static_permittivity_in_r²SCAN_principal_values": [15.5, 19.6, 21.4], "r²SCAN": {"moments_and_shares": "within VASP's atomic spheres", "nearest_atoms_of_the_replaced_atom_Å": {"O": [2.04, 2.05, 2.13, 2.14, 2.15, 2.23, 2.25]}, "by_charge": {"+1": {"no_atom_moved_in_this_functional": true, "nearest_atoms_Å": {"O": [1.95, 1.97, 2.05, 2.08, 2.08, 2.2, 2.2]}, "guest_off_its_site_Å": 0.02, "largest_move_of_a_host_atom_Å": 0.09, "the_cell's_moment_μB": 0, "highest_filled_orbital": {"eV": -0.08, "percent_on_the_guest": 0}, "lowest_empty_orbital": {"eV": 4.06, "percent_on_the_guest": 56}}, "0": {"nearest_atoms_Å": {"O": [2.01, 2.04, 2.08, 2.12, 2.14, 2.22, 2.23]}, "guest_off_its_site_Å": 0.03, "largest_move_of_a_host_atom_Å": 0.07, "the_cell's_moment_μB": 1, "moment_on_the_guest_μB": 0.59, "highest_filled_orbital": {"eV": 3.73, "percent_on_the_guest": 65}, "lowest_empty_orbital": {"eV": 4.28, "percent_on_the_guest": 52}}, "-1": {"nearest_atoms_Å": {"O": [2.07, 2.08, 2.12, 2.17, 2.17, 2.22, 2.26]}, "guest_off_its_site_Å": 0.06, "largest_move_of_a_host_atom_Å": 0.1, "the_cell's_moment_μB": 2, "moment_on_the_guest_μB": 1.02, "highest_filled_orbital": {"eV": 3.94, "percent_on_the_guest": 57}, "lowest_empty_orbital": {"eV": 4.51, "percent_on_the_guest": 0}}}}, "HSE06": {"moments_and_shares": "Hirshfeld's and Voronoi's, in our DFT code", "nearest_atoms_of_the_replaced_atom_Å": {"O": [2.05, 2.06, 2.14, 2.14, 2.16, 2.24, 2.25]}, "by_charge": {"+1": {"nearest_atoms_Å": {"O": [1.94, 1.96, 2.05, 2.06, 2.06, 2.19, 2.21]}, "guest_off_its_site_Å": 0.03, "largest_move_of_a_host_atom_Å": 0.11, "the_cell's_moment_μB": 0, "highest_filled_orbital": {"eV": -0.06, "percent_on_the_guest": 0}, "lowest_empty_orbital": {"eV": 5.32, "percent_on_the_guest": 37}}, "0": {"nearest_atoms_Å": {"O": [2.01, 2.05, 2.07, 2.13, 2.14, 2.22, 2.23]}, "guest_off_its_site_Å": 0.03, "largest_move_of_a_host_atom_Å": 0.07, "the_cell's_moment_μB": 1, "moment_on_the_guest_μB": 0.68, "highest_filled_orbital": {"eV": 4.06, "percent_on_the_guest": 56}, "lowest_empty_orbital": {"eV": 5.55, "percent_on_the_guest": 32}}, "-1": {"nearest_atoms_Å": {"O": [2.09, 2.1, 2.12, 2.18, 2.19, 2.23, 2.26]}, "guest_off_its_site_Å": 0.07, "largest_move_of_a_host_atom_Å": 0.11, "the_cell's_moment_μB": 2, "moment_on_the_guest_μB": 1.22, "highest_filled_orbital": {"eV": 4.38, "percent_on_the_guest": 50}, "lowest_empty_orbital": {"eV": 5.69, "percent_on_the_guest": 0}}}}, "DD-RSH-CAM": {"moments_and_shares": "Hirshfeld's and Voronoi's, in our DFT code", "nearest_atoms_of_the_replaced_atom_Å": {"O": [2.05, 2.06, 2.13, 2.14, 2.15, 2.26, 2.26]}, "by_charge": {"+1": {"nearest_atoms_Å": {"O": [1.93, 1.97, 2.04, 2.05, 2.05, 2.19, 2.23]}, "guest_off_its_site_Å": 0.02, "largest_move_of_a_host_atom_Å": 0.11, "the_cell's_moment_μB": 0, "highest_filled_orbital": {"eV": -0.08, "percent_on_the_guest": 0}, "lowest_empty_orbital": {"eV": 6.34, "percent_on_the_guest": 39}}, "0": {"nearest_atoms_Å": {"O": [2.01, 2.05, 2.06, 2.13, 2.13, 2.23, 2.24]}, "guest_off_its_site_Å": 0.02, "largest_move_of_a_host_atom_Å": 0.06, "the_cell's_moment_μB": 1, "moment_on_the_guest_μB": 0.71, "highest_filled_orbital": {"eV": 4.2, "percent_on_the_guest": 59}, "lowest_empty_orbital": {"eV": 6.6, "percent_on_the_guest": 32}}, "-1": {"nearest_atoms_Å": {"O": [2.1, 2.12, 2.13, 2.2, 2.21, 2.25, 2.28]}, "guest_off_its_site_Å": 0.06, "largest_move_of_a_host_atom_Å": 0.12, "the_cell's_moment_μB": 2, "moment_on_the_guest_μB": 1.34, "highest_filled_orbital": {"eV": 4.61, "percent_on_the_guest": 56}, "lowest_empty_orbital": {"eV": 6.79, "percent_on_the_guest": 0}}, "-2": {"nearest_atoms_Å": {"O": [2.11, 2.13, 2.15, 2.17, 2.19, 2.22, 2.27]}, "guest_off_its_site_Å": 0.09, "largest_move_of_a_host_atom_Å": 0.24, "the_cell's_moment_μB": 1, "moment_on_the_guest_μB": 1.21, "highest_filled_orbital": {"eV": 5.23, "percent_on_the_guest": 5}, "lowest_empty_orbital": {"eV": 6.76, "percent_on_the_guest": 0}}}}}, "structure": {"host": {"relaxed_in": "r²SCAN", "relaxed_by": "our DFT code", "cell": {"a": 5.133, "b": 5.204, "c": 5.312, "alpha": 89.89, "beta": 80.57, "gamma": 89.85}, "sites": [["Hf", "2i", 0.2229, 0.4587, 0.2084], ["Zr", "2i", 0.2246, 0.0427, 0.7095], ["O", "2i", 0.0505, 0.7554, 0.9784], ["O", "2i", 0.052, 0.7403, 0.4782], ["O", "2i", 0.4289, 0.167, 0.3435], ["O", "2i", 0.4318, 0.3345, 0.8447]], "starting_structure": "an ordered model of a disordered alloy, made by putting other elements into a structure from the Materials Project or the Crystallography Open Database and relaxing it with the learned potential PET-OMat"}, "defect_in_r²SCAN": {"supercell_vectors_Å": [[-6.006, 5.199, -5.218], [-6.042, -5.209, -5.214], [-3.35, 0.023, 10.493]], "the_16_nearest_atoms_from_the_guest_by_charge_Å": {"+1": [["O", 1.13, -1.44, 0.66], ["O", 1.64, 1.06, -0.27], ["O", -0.6, 1.42, 1.35], ["O", 0.71, -0.61, -1.86], ["O", -1.53, -1.06, -0.93], ["O", -1.12, -0.99, 1.61], ["O", -1.06, 1.51, -1.2], ["Hf", 2.47, 0.43, -2.21], ["Zr", 0.43, -2.16, 2.63], ["Zr", -0.45, -2.17, -2.62], ["Zr", -2.22, 2.61, 0.42], ["Zr", -2.26, -2.61, 0.44], ["Hf", -2.68, 0.45, -2.18], ["Hf", -1.78, 0.44, 3.07], ["O", -3.42, 1.1, -0.29], ["O", 1.3, 1.94, -2.9]], "0": [["O", 1.17, -1.47, 0.72], ["O", 1.69, 1.11, -0.27], ["O", 0.72, -0.6, -1.86], ["O", -0.55, 1.47, 1.43], ["O", -1.58, -1.08, -0.97], ["O", -1.05, 1.54, -1.2], ["O", -1.11, -1.01, 1.66], ["Hf", 2.48, 0.44, -2.17], ["Zr", -2.18, 2.58, 0.45], ["Zr", -0.44, -2.16, -2.59], ["Zr", -2.22, -2.59, 0.46], ["Zr", 0.46, -2.15, 2.65], ["Hf", -2.65, 0.44, -2.16], ["Hf", -1.74, 0.44, 3.09], ["O", -3.41, 1.1, -0.28], ["O", 1.32, 1.95, -2.89]], "-1": [["O", 1.22, -1.52, 0.71], ["O", 1.75, 1.08, -0.26], ["O", 0.78, -0.63, -1.87], ["O", -0.51, 1.5, 1.48], ["O", -1.6, -1.07, -1.01], ["O", -1.02, 1.56, -1.2], ["O", -1.13, -1.02, 1.66], ["Hf", 2.52, 0.43, -2.16], ["Zr", -2.12, 2.56, 0.45], ["Zr", -2.15, -2.56, 0.44], ["Zr", -0.4, -2.14, -2.6], ["Zr", 0.52, -2.11, 2.62], ["Hf", -2.61, 0.44, -2.17], ["Hf", -1.7, 0.45, 3.09], ["O", -3.38, 1.11, -0.29], ["O", 1.36, 1.94, -2.89]]}}}, "notes": {"on all the methods": ["Charges from +1 to −3 were calculated, in a supercell of 72 atoms whose images lie 9.5 Å apart. There, at one mean-value k-point, away from Γ, VASP relaxed 68 defect structures with PBEsol, and then, with r²SCAN, the best at each charge that the defect held. A relaxation stops, often at its first step in the second functional, once it is predicted to gain under 4 meV more in the first or 8 meV in the second (16 after its first step), and that gain is counted. One that runs out of steps may have up to 50 meV left. The size correction (after Kumagai and Oba) uses a static permittivity of 16 to 21 by axis. Of the structures in PBEsol, 28 began from random distortions, at charges of +1, 0, −1, −2 and −3. Where PBEsol left other forms near the best there, the lowest few were relaxed in r²SCAN too. That stage found no clearly lower state that is counted.", "Only the nearest neighbours are listed, so longer bonds may be left out.", "Every value leaves out spin–orbit coupling, which in r²SCAN hardly changes the host's gap. It is strong in the 5d shell of Ta, so any level or spin that involves that shell is less sure.", "The host was relaxed with its symmetry kept. On a coarser k-mesh that both codes took, VASP's gap with the supercell's PAW files differs from our DFT code's in HSE06 by −0.027 eV (−0.5%), and in DD-RSH-CAM by −0.047 eV (−0.7%). The conduction-band bottom is set by our DFT code's gap, so depths below it from VASP's cells would change by as much against VASP's own.", "DD-RSH-CAM's share of exact exchange comes from the electronic permittivity in r²SCAN, and wasn't made self-consistent. Fitted to the screening in the random-phase approximation on r²SCAN's bands, its inverse range is 1.49 Å⁻¹.", "The search can still miss a lower structure. In 91 settled defects of a random sample, twelve further random starting structures at each charge that they held lowered the least energy at some Fermi level by over 0.1 eV in 11, in r²SCAN's first supercell. The median of those falls was 0.4 eV (17% of the gap), and the largest 1.9 eV. Counting unstable charges too, 27 of 424 states fell by over 0.1 eV. This record's values include no such further random structures.", "To scale any error here, 0.1 eV is 1.9% of this crystal's gap in HSE06. The tests and other runs of ours that the methods' notes cite mostly used earlier builds of the programs."], "on r²SCAN": ["Aligned by the mean electrostatic potential, HSE06's valence-band top lies 0.70 eV below r²SCAN's, and its conduction-band bottom 0.39 eV above r²SCAN's, whose gap is 4.29 eV with the supercell's settings. Unless it is said below, a deep level stays put while those edges move, so its depth changes by that edge's shift.", "With r²SCAN, VASP also relaxed the states that are stable or nearly so in a larger supercell, of 144 atoms whose images lie 12.4 Å apart, and corrected them likewise. That changed their energies by +0.01 eV at +1, 0.00 eV at 0, −0.02 eV at −1 and −0.11 eV at −3. The results include those changes, while the structures and the relaxation that follows a capture are the first cell's. Any other charge takes the change of the nearest one that was repeated. Counting from the valence-band top, the first cell alone gave (+1/0) at 4.51 eV; (0/−1) at 4.89 eV.", "Where one more hole or electron leaves the structure and the other spins much as they were, the number of such carriers that are taken to move with their band edge grows by at most one, and beyond the stable charges it doesn't fall. ", "At a charge of +1, it has 7 O at 1.95 to 2.20 Å, where Hf had 7 O at 2.04 to 2.25 Å. At a charge of 0, with one unpaired electron and 72% of the atoms' spin on one Ta, it has 7 O at 2.01 to 2.23 Å, where Hf had 7 O at 2.04 to 2.25 Å. At a charge of −1, with two unpaired electrons and 65% of the atoms' spin on one Ta, it has 7 O at 2.07 to 2.26 Å, where Hf had 7 O at 2.04 to 2.25 Å.", "At a charge of 0 the defect can capture a hole from the valence-band top, which frees 4.50 eV. The atoms then move, by 1.2 amu^½ Å in mass-weighted distance, and give 0.74 eV to phonons, so the emission peaks at 3.76 eV. Of that relaxation, 0.33 eV is the correction for the cell's size, mostly for the ions' polarisation beyond it. The motion and its forces are only those within the cell. By the forces that set off that motion, the phonons' mean energy is 79 meV, and so the Huang–Rhys factor is 9.3. That makes the band 0.57 eV wide at half its height in the cold, and 0.60 eV at 300 K. The two states' parabolas cross 4.8 eV up, which is the classical barrier to capture without light. Any error in HSE06's gap passes into these energies. Stiff modes rule the phonons' mean energy, so the Huang–Rhys factor is a lower bound. This isn't the light of a transition within Ta's own d or f shells, which wasn't calculated. The hole is taken from its band's edge, though by this method it first traps itself in this crystal, by 0.35 eV, which would lower the zero-phonon line by as much. In our tests of an earlier version of this method in GaN, emission peaks were 0.15 to 0.9 eV too low, or 4 to 26% of its gap.", "Where Ta has a partly filled d or f shell, its levels are less sure, since r²SCAN misplaces such a shell.", "These numbers aren't settled, and are only for information. With the Fermi level at the valence-band top, the formation energy came out at 11.23 eV at a charge of −2 and 16.74 eV at −3.", "O₂ is taken as no richer than at 1000 K and 1 bar, and all else is at 0 K. With the Fermi level less than 3.89 eV above the valence-band top its energy is below zero, so it would form until it had pushed the Fermi level back.", "HSE06 often makes so wide a gap too narrow, by a few tenths of an eV or, in the widest, by over 2 eV, so levels may lie further from one edge or both than is given, and one just inside the true gap may be missed. The edges' error also passes into the formation energies of charged states, and of those with a shallow or localised carrier.", "The chemical potentials rest on energies at 0 K in r²SCAN, by our DFT code, of the elements, the host and any competing phases, each relaxed within its symmetry and searched for lower magnetic states in small cells. Those phases were picked from lists of known and predicted crystals by earlier calculations and learned potentials' estimates, so one may have been missed. Unmeasured cells that seem to be only the host with a little of the guest weren't counted.", "The potentials depend on a compound of which our lists have no measured structure. If it isn't really so stable, the defect would usually cost less."], "on HSE06": ["Our DFT code then relaxed the perfect cell and six of the defect's structures in HSE06, on the same lattice. The perfect cell's atoms moved by up to 0.02 Å, which gained 0.10 eV, and the defect's structures were given the same moves beforehand. The valence-band top and the gap of 5.45 eV are HSE06's by our DFT code for the crystal's own cell, whose atoms were relaxed likewise, but on a k-mesh and with its symmetry kept. That widened the gap by 0.07 eV.", "At each structure's end our DFT code searched for a lower electronic state, with the net spin free. The atoms were held in that search, so it can miss a state that is lower only once they have moved. For the states that count it found none more than 0.03 eV lower.", "At a charge of −3 the defect was also relaxed from the structure and spin that it has in DD-RSH-CAM, which gave no clearly lower state that it holds tightly.", "With r²SCAN, VASP also relaxed the states that are stable or nearly so in a larger supercell, of 144 atoms whose images lie 12.4 Å apart, and corrected them likewise. That changed their energies by +0.01 eV at +1, 0.00 eV at 0, −0.02 eV at −1 and −0.11 eV at −3. HSE06 wasn't run in that cell, and its energies at those charges are given the same changes. Any other charge takes the change of the nearest one that was repeated.", "As the Fermi level rises through the gap, the defect's charge goes from +1 to 0, then −1. (+1/0) lies 4.59 eV above the valence-band top and 0.86 eV below the conduction-band bottom. (0/−1) lies 5.08 eV above the valence-band top and 0.37 eV below the conduction-band bottom.", "Counting from the valence-band top, the study from r²SCAN's energies, in HSE06's gap of 5.38 eV on r²SCAN's structure, has (+1/0) at 4.50 eV; (0/−1) at 4.87 eV.", "At a charge of +1, it has 7 O at 1.94 to 2.21 Å, where Hf had 7 O at 2.05 to 2.25 Å. At a charge of 0, with one unpaired electron and 68% of the atoms' spin on one Ta, it has 7 O at 2.01 to 2.23 Å, where Hf had 7 O at 2.05 to 2.25 Å. At a charge of −1, with two unpaired electrons and 61% of the atoms' spin on one Ta, it has 7 O at 2.09 to 2.26 Å, where Hf had 7 O at 2.05 to 2.25 Å.", "The defect's own relaxation in HSE06 gained 0.02 eV at +1, 0.01 eV at 0, 0.02 eV at −1, 0.07 eV at −2 and 0.11 eV at −3.", "At a charge of 0 the defect can capture a hole from the valence-band top, which frees 4.59 eV. The atoms then move, by 1.3 amu^½ Å in mass-weighted distance, and give 0.86 eV to phonons, so the emission peaks at 3.73 eV. Of that relaxation, 0.36 eV is the correction for the cell's size, mostly for the ions' polarisation beyond it. The motion and its forces are only those within the cell. By the forces that set off that motion, the phonons' mean energy is 81 meV, and so the Huang–Rhys factor is 11. That makes the band 0.62 eV wide at half its height in the cold, and 0.65 eV at 300 K. The two states' parabolas cross 4.0 eV up, which is the classical barrier to capture without light. Any error in HSE06's gap passes into these energies. Stiff modes rule the phonons' mean energy, so the Huang–Rhys factor is a lower bound. This isn't the light of a transition within Ta's own d or f shells, which wasn't calculated. This hybrid's light, as it's calculated here, wasn't checked against measurement.", "Where Ta has a partly filled d or f shell, its levels are less sure, since its starting structures and spins come from semilocal functionals, and a hybrid too can misplace such a shell.", "HSE06 often makes so wide a gap too narrow, by a few tenths of an eV or, in the widest, by over 2 eV, so levels may lie further from one edge or both than is given, and one just inside the true gap may be missed."], "on DD-RSH-CAM": ["Our DFT code then relaxed the perfect cell and six of the defect's structures in DD-RSH-CAM, on the same lattice. The perfect cell's atoms moved by up to 0.06 Å, which gained 0.20 eV, and the defect's structures were given the same moves beforehand. The valence-band top and the gap of 6.53 eV are DD-RSH-CAM's by our DFT code for the crystal's own cell, whose atoms were relaxed likewise, but on a k-mesh and with its symmetry kept. That widened the gap by 0.14 eV. DD-RSH-CAM's share of exact exchange falls from 100% at short range to 21% at long range, which is the inverse of the crystal's electronic permittivity, and is half way between at 0.3 Å. Where a band edge is made of d levels whose shell isn't full, DD-RSH-CAM's gap can be far too wide: by 1 to 3 eV in the monoxides from MnO to NiO (Liu et al., 2020, J. Phys.: Condens. Matter 32, 015502). In our tests it is 0.7 eV too wide in TiO₂, whose shell is empty, and in LiCoO₂, whose cobalt has no moment, it is 6.5 eV where HSE06 gives 4.2.", "At each structure's end our DFT code searched for a lower electronic state, with the net spin free. The atoms were held in that search, so it can miss a state that is lower only once they have moved. At a charge of −3 the state that counts is that search's, with opposed moments and no net spin, and lies 0.08 eV below the state with no net spin from which the search began, which is part of its gain on relaxing.", "At a charge of −3 the defect was also relaxed from the structure and spin that it has in HSE06, which gave no clearly lower state that it holds tightly.", "With r²SCAN, VASP also relaxed the states that are stable or nearly so in a larger supercell, of 144 atoms whose images lie 12.4 Å apart, and corrected them likewise. That changed their energies by +0.01 eV at +1, 0.00 eV at 0, −0.02 eV at −1 and −0.11 eV at −3. DD-RSH-CAM wasn't run in that cell, and its energies at those charges are given the same changes. Any other charge takes the change of the nearest one that was repeated.", "As the Fermi level rises through the gap, the defect's charge goes from +1 to 0, then −1, then −2. (+1/0) lies 5.21 eV above the valence-band top and 1.32 eV below the conduction-band bottom. (0/−1) lies 5.76 eV above the valence-band top and 0.77 eV below the conduction-band bottom. (−1/−2) lies 6.36 eV above the valence-band top and 0.17 eV below the conduction-band bottom.", "Counting from the valence-band top, the study from r²SCAN's energies, in HSE06's gap of 5.4 eV, has (+1/0) at 4.50 eV; (0/−1) at 4.87 eV. That puts (+1/0) 0.88 eV and (0/−1) 0.50 eV below HSE06's conduction-band bottom.", "At a charge of +1, it has 7 O at 1.93 to 2.23 Å, where Hf had 7 O at 2.05 to 2.26 Å. At a charge of 0, with one unpaired electron and 71% of the atoms' spin on one Ta, it has 7 O at 2.01 to 2.24 Å, where Hf had 7 O at 2.05 to 2.26 Å. At a charge of −1, with two unpaired electrons and 67% of the atoms' spin on one Ta, it has 7 O at 2.10 to 2.28 Å, where Hf had 7 O at 2.05 to 2.26 Å. At a charge of −2, with one unpaired electron and 55% of the atoms' spin on one Ta, it has 7 O at 2.11 to 2.27 Å, where Hf had 7 O at 2.05 to 2.26 Å.", "The defect's own relaxation in DD-RSH-CAM gained 0.03 eV at +1, 0.01 eV at 0, 0.05 eV at −1, 0.12 eV at −2 and 0.26 eV at −3.", "At a charge of 0 the defect can capture a hole from the valence-band top, which frees 5.21 eV. The atoms then move, by 1.3 amu^½ Å in mass-weighted distance, and give 0.94 eV to phonons, so the emission peaks at 4.26 eV. Of that relaxation, 0.36 eV is the correction for the cell's size, mostly for the ions' polarisation beyond it. The motion and its forces are only those within the cell. By the forces that set off that motion, the phonons' mean energy is 82 meV, and so the Huang–Rhys factor is 11. That makes the band 0.66 eV wide at half its height in the cold, and 0.68 eV at 300 K. The two states' parabolas cross 4.8 eV up, which is the classical barrier to capture without light. Any error in DD-RSH-CAM's gap passes into these energies. Stiff modes rule the phonons' mean energy, so the Huang–Rhys factor is a lower bound. This isn't the light of a transition within Ta's own d or f shells, which wasn't calculated. This hybrid's light, as it's calculated here, wasn't checked against measurement.", "Where Ta has a partly filled d or f shell, its levels are less sure, since its starting structures and spins come from semilocal functionals, and a hybrid too can misplace such a shell. That near the conduction-band bottom, and at so high a charge, (−1/−2) may not lie in the gap at all, given the error of the correction for the cell's size.", "In the study in r²SCAN, the last electron at a charge of −2 is bound hardly more deeply, if at all, than one that traps itself in the perfect crystal, which gains 0.17 eV with its self-interaction avoided. So it may belong or pass to the host, and that charge may not be stable."]}, "run_times": ["HSE06 single point, with a search for lower states, in our DFT code, 2 runs (72 atoms): 309 to 518 s each on 8 vCPUs (AMD EPYC, Intel Xeon).", "HSE06 relaxation, with a search for lower states, in our DFT code, 7 runs (72 atoms): 307 to 1,880 s each on 8 vCPUs (AMD EPYC, Intel Xeon).", "HSE06 band edges of the host in our DFT code (12 atoms): 26 s on 16 vCPUs (AMD EPYC).", "HSE06 relaxation of the host's own cell in our DFT code (12 atoms): 180 s on 8 vCPUs (Intel Xeon).", "HSE06 band edges of the host in our DFT code (12 atoms): 40 s on 8 vCPUs (AMD EPYC).", "DD-RSH-CAM single point, with a search for lower states, in our DFT code, 2 runs (72 atoms): 418 to 738 s each on 8 vCPUs (AMD EPYC, Intel Xeon).", "DD-RSH-CAM relaxation, with a search for lower states, in our DFT code, 7 runs (72 atoms): 609 to 5,362 s each on 8 vCPUs (AMD EPYC, Intel Xeon).", "DD-RSH-CAM band edges of the host in our DFT code (12 atoms): 32 s on 16 vCPUs (AMD EPYC).", "DD-RSH-CAM relaxation of the host's own cell in our DFT code (12 atoms): 278 s on 8 vCPUs (Intel Xeon).", "DD-RSH-CAM band edges of the host in our DFT code (12 atoms): 132 s on 8 vCPUs (AMD EPYC).", "HSE06 single point of a reference in our DFT code, 2 runs (1 to 2 atoms): 27 to 61 s each on 8 vCPUs (AMD EPYC).", "r²SCAN single point, with a search for lower states, in our DFT code, 4 runs (72 atoms): 38 to 247 s each on 8 vCPUs (AMD EPYC, Intel Xeon).", "r²SCAN single point of a reference in our DFT code, 2 runs (1 to 2 atoms): 4 to 7 s each on 8 vCPUs (AMD EPYC).", "G₀W₀ of the host in our DFT code (12 atoms): 14 s on 16 vCPUs (AMD EPYC).", "G₀W₀ of a doped supercell in our DFT code (72 atoms): 62 s on 16 vCPUs (AMD EPYC)."]}